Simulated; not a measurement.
{"step": "Ti(CH3CH(CH2)CH3)Cl3* + H* → TiCl3* + CH3CH(CH3)CH3*", "abbreviations": {"CH3CH(CH2)CH3": "isobutyl, C4H9"}, "face": "γ-TiAl(110)", "about": "Part of a network of reactions for the thermal atomic layer deposition of TiAl on itself. The slab was cut from the crystal at rev-vdW-DF2's lattice (a = 2.808, c = 4.064 Å), and is 8.4 Å thick, with its lowest 57% of atoms held and Al outermost. Its indices are those of the usual four-atom cell, whose a is √2 times that one. In rev-vdW-DF2 it had the lowest surface energy, by only 1 to 3%, of 8 endings of 5 low-index faces that aren't polar, each in its smallest cell, at chemical potentials midway between those of the film's equilibria with its two neighbouring solids. In rev-vdW-DF2's tests of this slab with Cl, CO and an adatom, a finer k-mesh than the energies' moved an energy of adsorption by up to 0.02 eV (1.3%), a wider cell (where the site was the same) by 0.02 eV (1.4%), and more held layers by 0.09 eV (6.0%), where the percentages are of those energies' mean size. The film is taken to be this form of the crystal, though it may grow in another, or be amorphous. The clean slab has no moment in rev-vdW-DF2, but r²SCAN+rVV10 has a magnetic state that is 5 meV an atom lower, which isn't used.", "method": "Plane-wave PAW DFT in our DFT code. rev-vdW-DF2 made the structures and vibrations, from starts that learned potentials proposed, and r²SCAN+rVV10, optB88-vdW and RPBE are single points on those structures. optB88-vdW is close kin to rev-vdW-DF2, so their agreement shows little, and RPBE has no dispersion, so it binds large fragments too weakly. A star marks what is adsorbed. Each fragment is alone in its cell on a clean face, where a film that grows is crowded and rough. Energies are electronic, with no zero-point energy unless they say so. The slab is Al48Ti36, with its lowest 48 atoms held, in a cell of 1.37 nm² by 27.5 Å, with a dipole correction. Its k-mesh is 2×2 shifted for structures and 3×3 for energies, which are extrapolated from a Gaussian smearing of 0.2 eV. Each energy had a search for lower electronic states. rev-vdW-DF2's also tested for a magnet, and the other methods have spin only where it found one. Wavenumbers are with the slab held still, so by the reduced mass the stretch of a bond to one of its atoms is too low, by up to about half where that atom is much the lighter. Reactants and products are each at their lowest found, and apart, from runs that aren't among those timed here. Atoms count as bonded within 1.22 times the sum of their covalent radii plus 0.1 Å, and hollows of different stacking aren't told apart.", "search": "The learned potential PET-MAD began 18 scans and 40 guesses with the bonds half made, and refined the lowest, which it also tried at 24 other places. Another learned potential climbed from 32 copies of the lowest tops. DFT tried 4 of the lowest paths, and a lower one may exist. Moves between sites and conformers are taken to be faster than the step. One calculator jumped between all these structures, which is the likely cause of any warning on its trajectory's energy.", "known_errors": ["Against 15 barriers of small molecules on Ru, Rh, Ir and NiAl, derived from measurements (three are those of functionals that match molecular beams, one of them RPBE), the mean absolute error was 0.41 eV (46% of the mean size) in rev-vdW-DF2, 0.50 (55%) in r²SCAN+rVV10, 0.35 (39%) in optB88-vdW and 0.16 (18%) in RPBE. On average rev-vdW-DF2 put the 7 from the gas 0.56 eV (77%) too low, the 5 splittings on the surface 0.29 eV (31%) too low and the 3 recombinations 0.28 eV (22%) too high. In rev-vdW-DF2, 29 differences between them of over 0.2 eV (0.87 on average) were 58% off, and 86% had the right sign. So rev-vdW-DF2 missed our pass mark (0.2 eV and 25%, with differences under 50% off and 85% right in sign). RPBE met it. Trends between faces are barely tested. No measured case had a halogen, a precursor or a large ligand, or was on Mo or a silicide.", "In all 26 whole reactions that were checked against tabulated enthalpies (of metal halides, carbonyls and RuO₄), all four methods put the way from the gaseous precursor to the film too far uphill, by a mean 1.6 to 1.9 eV a molecule (47% to 57% of the mean size). Their spread doesn't show this error, and how it's shared among the steps is unknown.", "A random 162 steps were searched again on PET-MAD alone, about three times as hard and from another seed. In rev-vdW-DF2 its top was over 0.1 eV lower (about 14% of a typical barrier) in 24, and that much higher in 11. Only 10 of the lower ones were converged saddles that lead to the products, and those were at most 0.5 eV lower.", "As a test of the program alone, VASP made r²SCAN+rVV10 single points on the same structures for 1099 steps of smaller fragments without spin. Its barriers differed from our DFT code's by a mean 0.004 eV (0.6% of their mean size), and by at most 0.03."], "outcome": "The top is a saddle that was converged on DFT's forces, with a negative curvature along its mode. DFT relaxations from its two sides gave the structures before and after it. Those could stop at 0.05 eV/Å, so either may be a shelf and no true minimum.", "top_above_the_reactants_eV": {"rev-vdW-DF2": 1.31, "r²SCAN+rVV10": 1.37, "optB88-vdW": 1.3, "RPBE": 1.01, "range": "0.36 eV, 29% of their mean size (0.07 eV without RPBE)"}, "reaction_energy_eV": {"rev-vdW-DF2": 0.13, "r²SCAN+rVV10": 0.22, "optB88-vdW": 0.11, "RPBE": -0.48, "range": "0.70 eV, 298% of their mean size (0.11 eV without RPBE)", "signs": "differ, but only by RPBE's"}, "rates": {"about": "By transition-state theory, at kT/h over the highest in free energy of the top and the two sides, with no tunnelling, diffusion or count of equivalent paths. Where two fragments meet, a constant is per site, and is to be multiplied by both coverages. The adsorbate's atoms vibrate harmonically on a rigid slab, with imaginary modes and those under 50 cm⁻¹ raised to that, which understates the entropy of what is loosely bound.", "°C": [200, 300, 400], "forward": {"rev-vdW-DF2_zero_point_change_to_the_top_eV": -0.04, "rev-vdW-DF2_prefactor_over_the_top_at_300_°C_per_s": "3.6e+13", "log10_rate_constant_per_s": {"rev-vdW-DF2": [-0.1, 2.3, 4.1], "r²SCAN+rVV10": [-0.7, 1.8, 3.6], "optB88-vdW": [0.1, 2.5, 4.2], "RPBE": [3.1, 5.0, 6.3], "range": [3.8, 3.2, 2.7], "range_without_RPBE": [0.8, 0.7, 0.6]}}, "backward": {"rev-vdW-DF2_zero_point_change_to_the_top_eV": -0.14, "rev-vdW-DF2_prefactor_over_the_top_at_300_°C_per_s": "7.7e+10", "log10_rate_constant_per_s": {"rev-vdW-DF2": [-0.2, 1.7, 3.1], "r²SCAN+rVV10": [0.2, 2.1, 3.4], "optB88-vdW": [-0.2, 1.7, 3.1], "RPBE": [-3.4, -0.9, 0.9], "range": [3.6, 3.0, 2.5], "range_without_RPBE": [0.4, 0.4, 0.3]}}}, "in_rev-vdW-DF2": {"apart": {"Ti(CH3CH(CH2)CH3)Cl3*": "Ti to 4 Al and 1 Ti; C to 1 Al; Cl to 1 Al (×3)", "H*": "H to 1 Al and 2 Ti", "TiCl3*": "Ti to 4 Al and 1 Ti; Cl to 1 Al (×3)", "CH3CH(CH3)CH3*": "no bond to the slab"}, "along_the_path": {"before": {"eV_against_the_top_on_the_structures_mesh": -0.11, "parting_Ti1–C2_Å": 2.15, "forming_C2–H18_Å": 2.11, "bonded": "Ti to 4 Al and 1 Ti; Cl to 1 Al (×3); H to 1 Al"}, "top": {"eV_against_the_top_on_the_structures_mesh": 0.0, "parting_Ti1–C2_Å": 2.27, "forming_C2–H18_Å": 1.65, "bonded": "Ti to 4 Al and 1 Ti; Cl to 1 Al (×3); H to 1 Al"}, "after": {"eV_against_the_top_on_the_structures_mesh": -1.23, "parting_Ti1–C2_Å": 4.75, "forming_C2–H18_Å": 1.1, "bonded": "Ti to 4 Al and 1 Ti; Cl to 1 Al (×3)"}}, "at_the_top": {"bonds_to_the_slab_Å": {"Ti1–Al(s)": [2.74, 2.99, 3.01, 3.21], "Ti1–Ti(s)": [2.99], "Cl15–Al(s)": [2.32], "Cl16–Al(s)": [2.32], "Cl17–Al(s)": [2.32], "H18–Al(s)": [1.86]}, "own_bonds_Å": {"Ti1–C2": 2.27, "C2–C5": 1.53, "C5–C7": 1.53, "C5–C11": 1.53, "Ti1–Cl15": 2.49, "Ti1–Cl16": 2.56, "Ti1–Cl17": 2.47, "Ti1–H18": 1.79}, "bader_charge_e": -1.68, "bader_charges_e": {"Ti1": 1.37, "C2": -0.25, "C5": 0.08, "C7": 0.03, "C11": 0.01, "Cl15": -0.78, "Cl16": -0.79, "Cl17": -0.77}, "work_function_eV": {"clean": 4.29, "with_it": 4.46}, "d_band_centre_of_the_bonded_atoms_when_clean_eV": 1.13, "largest_move_of_a_slab_atom_Å": 0.18, "wavenumbers_cm-1": "647i 34 36 56 64 78 102 119 145 153 156 165 193 203 210 228 228 259 272 278 297 385 400 484 667 723 817 899 927 939 985 1017 1121 1150 1181 1292 1311 1346 1359 1375 1430 1437 1448 1453 1540 2829 2918 2926 2934 2979 2992 2993 2999 3006", "structure_Å": "Ti1 0.00 0.00 1.73; C2 -0.94 1.13 3.46; H3 -0.48 2.13 3.48; H4 -0.29 0.44 4.05; C5 -2.35 1.16 4.05; H6 -2.87 0.23 3.77; C7 -2.28 1.22 5.58; H8 -1.74 0.34 5.98; H9 -3.28 1.23 6.02; H10 -1.75 2.12 5.91; C11 -3.16 2.34 3.51; H12 -3.28 2.31 2.42; H13 -4.18 2.35 3.95; H14 -2.68 3.30 3.77; Cl15 1.91 1.46 2.38; Cl16 1.68 -1.81 2.43; Cl17 -1.61 -1.74 2.42; H18 -1.44 1.06 1.89; Ti(s) 0.23 -0.28 -1.24; Al(s) -1.90 1.10 0.09; Al(s) 2.27 1.12 0.11; Al(s) 2.22 -1.72 0.18; Al(s) -1.86 -1.70 0.12"}}, "doubts": ["Some of these results are doubtful; see the notes after them."], "notes_on_the_results": {"doubts": ["TiCl3* has a moment, but r²SCAN+rVV10 would make the whole slab a magnet. So that method ran without spin, and its energy includes rev-vdW-DF2's change with spin, of -0.01 eV.", "TiCl3* has a moment in RPBE that differs from rev-vdW-DF2's by over 2 μB, so that energy may include the slab's own magnetism."]}, "run_times": ["a search for a fragment's poses with the learned potential PET-MAD (101 atoms): 864 s on 16 vCPUs (AMD EPYC).", "a search for a step's saddles with the learned potential PET-MAD (102 atoms): 4,078 s on 16 vCPUs (Intel Xeon).", "rev-vdW-DF2 search for a saddle and its ends in our DFT code, with the learned potential PET-MAD choosing the steps, 2 runs (102 atoms): 934 to 1,141 s each on 16 vCPUs (AMD EPYC).", "rev-vdW-DF2 relaxation of a slab in our DFT code (84 atoms): 24 s on 16 vCPUs (AMD EPYC).", "rev-vdW-DF2 single point on a slab in our DFT code, with a search for lower electronic states, 3 runs (84 to 102 atoms): 22 to 498 s each on 16 vCPUs (AMD EPYC, Intel Xeon).", "r²SCAN+rVV10 single point on a slab in our DFT code, with a search for lower electronic states, 2 runs (84 to 102 atoms): 122 to 367 s each on 16 vCPUs (AMD EPYC, Intel Xeon).", "optB88-vdW single point on a slab in our DFT code, with a search for lower electronic states, 2 runs (84 to 102 atoms): 37 to 72 s each on 16 vCPUs (AMD EPYC).", "RPBE single point on a slab in our DFT code, with a search for lower electronic states, 2 runs (84 to 102 atoms): 27 to 64 s each on 16 vCPUs (AMD EPYC).", "searches for saddles and their ends with a learned potential, and not DFT (102 atoms): 22 s on one shared H100.", "rev-vdW-DF2 force constants of an adsorbate by finite differences in our DFT code, 3 runs (102 atoms): 479 to 687 s each on 16 vCPUs (AMD EPYC)."]}